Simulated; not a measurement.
{"what": "Modifying a surface, as before an etch: added HCl, on bare amorphous InGaZnO₄", "coverage": "1 HCl molecule in the cell, which is 0.9 per nm²", "series": "The coverage changes, through 1, 2, 4, 7, 9 and 14 in the cell.", "method": "Plane-wave PAW DFT in our DFT code, with a smooth cutoff centred on 570 eV, a Γ-centred 2×2 mesh, a dipole correction, and Gaussian smearing of 0.02 eV, extrapolated to zero. Slabs and gases were relaxed in r²SCAN+rVV10. RPBE, rev-vdW-DF2 and HSE06 are single points on the r²SCAN+rVV10 structures and lattice, and of those only rev-vdW-DF2 has dispersion. The cell keeps the untreated lattice, so a modified layer can be strained. Energies have no zero-point, thermal or spin–orbit terms, and none is a barrier. Each slab's energy had a search for lower electronic states, spin-polarised ones included (a lighter one in HSE06). Each gas is the lowest of a few shapes, in each functional's own lowest spin, which needn't be the measured ground state.", "starting_surface": "Ga₁₂In₁₂Zn₁₂H₆O₅₁, over 116.4 Å². The slab was cut from a glass that the learned potential PET-MAD-S 1.6 quenched from the melt, and that r²SCAN+rVV10 relaxed to zero stress. Its lower part is held, and carries three split water molecules. That potential placed the water, and annealed the slab, and r²SCAN+rVV10 then chose among several forms. This is one patch of 1.2 nm² of one glass, whose sites differ from each other and from other patches'.", "search": "Basin hopping with short anneals, on the learned potentials PET-MAD-XS and PET-MAD-S (1.6), which have no spin, tried 4,656 structures, with the added atoms on the surface, in its bonds and beneath it. The lowest structures with other added elements were also tried here, first on a learned potential. The surface's own atoms could move, but none was added or lost. A structure didn't count if a molecule had come off (but for a hydride that hydrogen bonds hold), if two like added atoms had bonded, if one lay among the held atoms, or if it stood over 6 Å above the starting top. DFT calculated 16 of them and relaxed 9, with PET-MAD-S choosing the optimiser's steps. The lowest in this cell needn't be the real surface's form, nor one that it can reach.", "known_errors": "This surface's values haven't been checked against measurements. On elemental metals, r²SCAN+rVV10 overbound 14 measured adatoms by a mean 12% of their bonds (0.41 eV), and RPBE erred by 5%. Against nine measured enthalpies of reactions among main-group gases, the bare electronic energies were off by a mean 2% (0.16 eV) in r²SCAN+rVV10, 8% in RPBE, 5% in rev-vdW-DF2 and 2% in HSE06. Against four of tungsten's fluorides, which also lack spin–orbit coupling, r²SCAN+rVV10 overbound by a mean 7% (0.9 eV). Removal energies haven't been checked against measurements, and aren't etch rates. They can jump by several eV between coverages, with how well the hole heals. Of about 1,600 whose remaining atoms another calculation also reached, a fifth were over 10% lower with the rest in its lowest known form. RPBE's removal energies can be far below the others'. In one test each on Si, TiN and HfO₂, relaxing the slabs in RPBE at its own volume raised them by 1, 5 and 19% (up to 0.65 eV), which closed under a fifth of that difference. A second search, twice as hard and from another seed, ended over 0.05 eV a cell above or below the first in 3 of 78 plain overlayers, and in 33 of 76 rebuilt layers. Those 33 differed by a median 3% of the mean reaction energy (0.04 eV), and four by over 10%. On the same structures and one k-point, VASP differed from our DFT code by a mean 0.7% in both 173 reaction energies (0.01 eV) and 100 removal energies (0.03 eV).", "lowest_structure_in_r²SCAN+rVV10": "The added atoms lie on the surface, and break none of its back bonds. Still whole: 0 of the 1 HCl.", "reaction_energies_eV (negative is downhill)": [{"reaction": "HCl(g) → HCl(surface, split or whole)", "mean_from_the_starting_surface": {"r²SCAN+rVV10": -2.62, "RPBE": -1.84, "rev-vdW-DF2": -2.29, "HSE06": -2.36}, "methods_on_its_sign": "they agree"}], "the_modified_layer": {"about": "All in r²SCAN+rVV10, as means over each group. For the surface's own atoms, two numbers are the values before and after the modification. Bonds are judged by distance. A back bond joins two of the starting surface's atoms, other than H and terminal groups, and counts as broken once it's 25% longer or another atom has gone into it. ICOHP (more negative for a stronger covalent bond, and not a bond energy) and the bond order ICOBI come from our DFT code's own, still provisional projection, and compare only between bonds of the same elements. Bader's charges are left out where their basins are in doubt. Löwdin's depend on the projection, and show only trends.", "added_atoms": [{"atoms": "1 Cl, bonded to 2 Zn", "height_over_those_Å": 1.65, "Bader_charge_e": -0.63, "Löwdin_charge_e": -0.58, "Cl–Zn": {"length_Å": 2.349, "range_Å": [2.3, 2.39], "ICOHP_eV": -1.65, "ICOBI": 0.25}}, {"atoms": "1 H, bonded to 1 O", "height_over_those_Å": -0.18, "Bader_charge_e": 0.62, "Löwdin_charge_e": 0.41, "H–O": {"length_Å": 0.982, "ICOHP_eV": -9.13, "ICOBI": 0.75}}], "lowest_and_highest_added_atom_over_the_starting_top_Å": [-0.44, 0.34], "mean_distance_to_the_nearest_like_added_atom_Å": {"Cl": 10.76, "H": 10.76}, "the_surface's_atoms": [{"atoms": "1 O, bonded to 1 H of the added atoms", "rise_Å": -0.25, "Bader_charge_e": [-1.19, -1.24], "change_of_Löwdin_charge_e": 0.07, "back_bonds_an_atom": {"before": 2.0, "kept": 2.0}, "kept_back_bonds": {"to": "Ga, In", "length_Å": [1.888, 2.013], "ICOHP_eV": [-6.38, -4.46], "ICOBI": [0.798, 0.503]}}, {"atoms": "2 Zn, bonded to 1 Cl of the added atoms", "rise_Å": 0.42, "Bader_charge_e": [1.28, 1.29], "change_of_Löwdin_charge_e": -0.01, "back_bonds_an_atom": {"before": 3.0, "kept": 3.0}, "kept_back_bonds": {"to": "O", "length_Å": [1.903, 1.977], "ICOHP_eV": [-2.17, -1.75], "ICOBI": [0.298, 0.231]}}], "broken_back_bonds_in_the_cell": 0}, "levels_eV": {"about": "The edges are the highest filled and lowest empty levels on the mesh, from the vacuum over the top face. The whole slab's are often states of its untreated back. They are a thin slab's, which may be surface states, and aren't the bulk's ionisation energy or electron affinity.", "edges": {"r²SCAN+rVV10": {"before": {"whole_slab": [-7.22, -5.3]}, "after": {"whole_slab": [-6.99, -5.22]}}, "HSE06": {"before": {"whole_slab": [-8.01, -4.99]}, "after": {"whole_slab": [-7.83, -4.91]}}}, "rise_of_the_vacuum_level_over_the_held_atoms'_potential": {"r²SCAN+rVV10": -0.1, "RPBE": -0.08, "rev-vdW-DF2": -0.09, "HSE06": -0.1}}, "other_structures": {"others_that_r²SCAN+rVV10_relaxed_to_within_0.01_to_0.2_eV_a_cell": 1, "some_with_other_sites_or_bonds (which needn't be the next lowest)": [{"r²SCAN+rVV10_energy_above_this_one_eV_a_cell": 0.36, "added_atoms": "1 Cl bonded to 1 In; 1 H bonded to 1 O. Broken bonds of the surface's own: 0. New ones: 1."}, {"r²SCAN+rVV10_energy_above_this_one_eV_a_cell": 0.38, "added_atoms": "1 Cl bonded to 1 In and 1 Zn; 1 H bonded to 1 O. Broken bonds of the surface's own: 2. New ones: 2."}]}, "structure": {"about": "Relaxed in r²SCAN+rVV10, in Cartesian Å, and without its 65 deepest atoms.", "cell": [[10.829, 0.0, 0.0], [0.318, 10.751, 0.0], [0.0, 0.0, 31.0]], "added": ["Cl 10.49 10.03 13.70", "H 10.46 2.98 12.92"], "others": ["O 0.31 3.67 13.10", "O 7.37 7.86 12.99", "O 10.46 6.83 12.51", "O 3.88 3.46 12.41", "Zn 0.67 8.41 12.26", "Ga 8.60 6.85 12.14", "In 2.01 3.02 12.01", "Ga 10.73 5.13 11.95", "Zn 9.12 0.13 11.83", "O 8.86 4.98 11.77", "O 2.48 8.70 11.72", "Ga 7.07 8.92 11.53", "O 9.42 2.02 11.48", "O 7.57 10.65 11.24", "Ga 8.26 3.39 11.01", "O 1.30 1.43 11.01", "Zn 1.84 10.32 10.94", "O 6.54 2.88 10.94", "Ga 4.73 3.33 10.83", "O 1.27 4.71 10.80", "O 10.69 9.63 10.79", "O 8.36 7.82 10.56", "Zn 3.88 8.43 10.47", "O 5.79 8.42 10.26", "O 4.33 1.71 9.92", "In 6.39 1.12 9.71", "In 10.59 1.96 9.61", "O 4.27 4.59 9.58"]}, "run_times": ["r²SCAN+rVV10 relaxation of the starting surface in our DFT code, with other functionals' single points (93 atoms): 1,005 s on 16 vCPUs (Intel Xeon).", "r²SCAN+rVV10 relaxations of a gas in our DFT code, with other functionals' single points (2 atoms): 291 s on 8 vCPUs (AMD EPYC).", "relaxations with the treatment undone, on the learned potential PET-MAD-S (1.6): 25 s on 16 vCPUs (Intel Xeon 6975P-C).", "HSE06 single points in our DFT code, from r²SCAN+rVV10's states, 2 runs (93 to 95 atoms): 35 to 36 s each on one H200.", "basin hopping on the learned potentials PET-MAD-XS and PET-MAD-S (1.6), 2 runs (95 atoms): 791 to 846 s each on 16 vCPUs (AMD EPYC, Intel Xeon).", "r²SCAN+rVV10 relaxations of a coverage's candidates in our DFT code, with other functionals' single points (95 atoms): 2,378 s on 16 vCPUs (Intel Xeon).", "relaxations with a learned potential, and not DFT (95 atoms): 1 s on one shared H100.", "a look for atoms to remove, on the learned potential PET-MAD-S (1.6): 1 s on 16 vCPUs (Intel Xeon)."]}